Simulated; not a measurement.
{"formula": "BaMg2CoGa", "space_group": "P4/mmm", "property": "Bader charges", "method": {"name": "r²SCAN, with Bader's analysis of the density", "program": "our DFT code", "known_error": "In our tests on over 100 crystals, our DFT code's and VASP's mean charges of an element differed by 0.01 e in the median, and by about 0.3 e at most, in perchlorates, where our DFT code's match a calculation with all the electrons."}, "notes": ["A Bader charge is not an oxidation state: in a salt it's usually smaller, and in an alloy it also counts how the atoms share the space.", "Our own script averages the atoms' charges, and gives any maximum of the density on a bond between two like atoms of a non-metal or metalloid to those atoms.", "Electrons between the atoms, as in an electride, count as an atom's unless the density has a maximum there.", "The remaining notes are on the crystal's structure and ground state.", "r²SCAN puts the magnetic metals Cr, Fe and Co too low in energy beside many of their compounds, so one that has been made can seem unstable, most of all where that element is among its competing phases."], "caution": "The crystal's structure or ground state is in some doubt; see the notes after the results.", "structure": {"cell": {"a": 5.005, "c": 4.737}, "sites": [["Ba", "1a", 0, 0, 0], ["Mg", "2e", 0, 0.5, 0.5], ["Co", "1d", 0.5, 0.5, 0.5], ["Ga", "1c", 0.5, 0.5, 0]], "relaxed_in": "r²SCAN", "starting_structure": "a calculated one from the Alexandria database"}, "values": {"mean_charges_e": {"Ba": 0.98, "Mg": 1.19, "Co": -2.74, "Ga": -0.62}, "mean_basin_volumes_Å3": {"Ba": 29.9, "Mg": 11.1, "Co": 38.6, "Ga": 28.0}}, "ground_state": {"method": "r²SCAN", "program": "our DFT code", "energy_above_hull_meV_per_atom": 140, "magnetic_order": "antiferromagnetic"}, "notes_on_the_results": {"notes": ["The remaining notes are on the crystal's structure and ground state.", "Only some starts reach its moments, and DFT often gives such a metal moments that the real one lacks, so this one's may not be real."]}, "run_times": {"this_property": ["Our DFT code, r²SCAN single point with Bader charges (10 atoms, 7×7×7 k-mesh, spin-polarised): 51 s on 4 vCPUs (AMD EPYC)."]}}